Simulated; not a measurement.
{"formula": "Cr3Ti(PO4)6", "space_group": "P1", "property": "magnetic ordering temperature, exchange couplings and magnons", "method": {"name": "r²SCAN+U (U = 1 eV on Cr and 1.4 eV on Ti) fit to collinear orders' energies, with a classical Monte Carlo", "program": "The DFT code and UppASD 6.0.2", "known_error": "On oxides and fluorides with a U it was mostly too low, and came within a quarter of the measured ordering temperature for 7 of 9 in our first test but only 1 of 11 in a second, where it gave 0.1 to 2 times the measured one, and it was far too high for a ferromagnetic iodide."}, "notes": ["The couplings are from the energies of collinear orders, with the relaxed crystal held. 27 runs were made, in cells of up to 68 atoms. The k-meshes have 24 to 48 points.", "The Curie–Weiss temperature is much rougher than an ordering temperature, and can have the wrong sign where couplings compete.", "A coupling's neighbours are the number of such pairs that an atom of its first site has, on average.", "With a U the couplings and magnons may still be too strong. Classical spins order too low, which can hide that in the temperature.", "An element's sites are numbered as they come in the structure.", "The remaining notes are on the crystal's structure and ground state.", "r²SCAN+U can choose the wrong magnetic order, or give one to a crystal that really has none.", "With a U, an order of the d orbitals can distort a crystal far more than it really does."], "caution": "Some of these results are doubtful; see the notes after them.", "values": {"curie_temperature_K": 186, "mean_field_temperature_K": 286, "curie_weiss_temperature_K": 251, "model_keeps_the_order": true, "magnon_bandwidth_meV": 224, "spin_wave_stiffness_meV_Å2": 428, "exchange_stiffness_pJ_per_m": 1.6, "mean_spins_with_what_they_induce_μB": {"Cr2": 1.6, "Cr1": 1.2, "Cr3": 1.2}, "chief_couplings": [{"pair": "Cr2–Cr1", "distance_Å": 4.68, "neighbours": 1, "J_meV": 14.0}, {"pair": "Cr2–Cr1", "distance_Å": 5.38, "neighbours": 1, "J_meV": 11.1}, {"pair": "Cr2–Cr1", "distance_Å": 5.38, "neighbours": 1, "J_meV": 5.6}, {"pair": "Cr2–Cr1", "distance_Å": 5.38, "neighbours": 1, "J_meV": 3.8}, {"pair": "Cr1–Cr3", "distance_Å": 4.9, "neighbours": 1, "J_meV": 26.2}, {"pair": "Cr1–Cr3", "distance_Å": 4.9, "neighbours": 1, "J_meV": 20.7}, {"pair": "Cr1–Cr3", "distance_Å": 4.93, "neighbours": 1, "J_meV": 6.6}, {"pair": "Cr2–Cr3", "distance_Å": 5.91, "neighbours": 1, "J_meV": 6.5}, {"pair": "Cr2–Cr3", "distance_Å": 5.91, "neighbours": 1, "J_meV": 4.9}, {"pair": "Cr2–Cr3", "distance_Å": 6.04, "neighbours": 1, "J_meV": 3.2}, {"pair": "Cr1–Cr1", "distance_Å": 8.25, "neighbours": 2, "J_meV": 3.4}]}, "structure": {"cell": {"a": 8.248, "b": 8.262, "c": 8.586, "alpha": 118.35, "beta": 90.34, "gamma": 119.78}, "sites": [["Cr", "1a", 0, 0, 0], ["Cr", "1a", 0.2189, 0.4371, 0.6523], ["Cr", "1a", 0.7203, 0.4444, 0.1627], ["Ti", "1a", 0.5037, 0.0067, 0.5069], ["P", "1a", 0.102, 0.9402, 0.3344], ["P", "1a", 0.3265, 0.9405, 0.8319], ["P", "1a", 0.3935, 0.4976, 0.3352], ["P", "1a", 0.6131, 0.5067, 0.8287], ["P", "1a", 0.8381, 0.23, 0.3302], ["P", "1a", 0.8933, 0.2244, 0.8343], ["O", "1a", 0.0385, 0.4017, 0.485], ["O", "1a", 0.0409, 0.915, 0.1496], ["O", "1a", 0.0477, 0.3945, 0.8], ["O", "1a", 0.09, 0.1197, 0.4946], ["O", "1a", 0.1222, 0.8875, 0.8503], ["O", "1a", 0.237, 0.2822, 0.1553], ["O", "1a", 0.3057, 0.9837, 0.3603], ["O", "1a", 0.3357, 0.7475, 0.8009], ["O", "1a", 0.341, 0.9656, 0.6676], ["O", "1a", 0.386, 0.689, 0.3616], ["O", "1a", 0.3905, 0.4782, 0.5021], ["O", "1a", 0.4035, 0.4524, 0.7947], ["O", "1a", 0.4874, 0.1525, 0.0139], ["O", "1a", 0.5949, 0.5449, 0.3063], ["O", "1a", 0.623, 0.3257, 0.6685], ["O", "1a", 0.6684, 0.5301, 0.012], ["O", "1a", 0.6847, 0.0653, 0.3712], ["O", "1a", 0.7, 0.0454, 0.6759], ["O", "1a", 0.7597, 0.728, 0.8492], ["O", "1a", 0.7683, 0.3635, 0.3157], ["O", "1a", 0.8586, 0.0972, 0.1433], ["O", "1a", 0.8601, 0.3527, 0.0167], ["O", "1a", 0.9561, 0.7203, 0.3166], ["O", "1a", 0.9704, 0.0995, 0.8607]], "relaxed_in": "r²SCAN+U (U = 1 eV on Cr and 1.4 eV on Ti)", "starting_structure": "a calculated one from the Alexandria database"}, "ground_state": {"method": "r²SCAN+U", "program": "dft", "energy_above_hull_meV_per_atom": 75, "magnetic_order": "ferromagnetic"}, "notes_on_the_results": {"notes": ["They are fitted to E = −Σ J e·e over pairs of unit vectors, so a positive J favours parallel spins. There are 16 couplings, out to 8.2 Å, which take in those of longer bonds. Of the couplings, 5 are too small to tell from none, and taken as none. The fit has no separate term for 4 bonds within that reach, the shortest at 8.25 Å, so their couplings are either missing or taken in by others. The fit misses the energies by 1.2 meV per spin, where those energies span 59 meV per spin. So large a misfit could hide weak couplings that matter, so the results are rough.", "All of one atom's couplings add up to: Cr2 +49.0, Cr1 +94.6, Cr3 +68.0 meV.", "In the model this order is stable against every small turn, so no spiral, canting or other order lies lower.", "The magnons are from linear spin-wave theory without anisotropy. Their stiffness is the geometric mean of three principal values that run from 300 to 590 meV Å².", "With the same couplings, quantum spins that all had one S would have mean-field and Curie–Weiss temperatures (S + 1)/S times as large as these classical ones. But the model's moments differ in size, and if the real spins do too, no such factor holds.", "The remaining notes are on the crystal's structure and ground state.", "The crystal's relaxation moved far from the starting structure.", "The crystal's relaxation began in space group R3 with 34 atoms in the primitive cell, and didn't keep that symmetry.", "In our tests on oxides of tetravalent or pentavalent Cr, so narrow a gap in r²SCAN with a U was typically a quarter of HSE06's. So it may be several times too narrow, though the only one that we could set against measurement was too wide."]}, "run_times": {"this_property": ["r²SCAN+U single point, 27 runs (spin-polarised): from 35 s (34 atoms, 48 k-points) to 1.7 min (68 atoms, 24 k-points) on 16 vCPUs (AMD EPYC), summing to 35 min.", "UppASD, classical Heisenberg Monte Carlo temperature scan with the model's ground state and spin waves (3 spins and 11 couplings per cell, supercells of some thousands of spins): 19 s on 16 vCPUs (AMD EPYC).", "Together these used 9.3 vCPU-hours."]}}